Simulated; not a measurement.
{"formula": "CsCaCl3", "space_group": "Pm-3m", "property": "an insulator's quasiparticle gap, as photoemission measures it", "method": {"name": "G₀W₀, starting from the crystal as relaxed in r²SCAN+rVV10", "program": "dft", "settings": {"start": "r²SCAN"}, "as_run": ["G₀W₀ from r²SCAN, by the DFT code, on the structure that r²SCAN+rVV10 relaxed in the DFT code, with the screening's full dependence on frequency and without spin–orbit coupling or phonons."], "by_quantity": ["band gap, least direct gap: G₀W₀ from r²SCAN"], "in_general": "One step of many-body perturbation theory corrects a starting functional's band edges for screened exchange and correlation. Excitons, phonons and spin–orbit coupling, which usually lower absorption edges, are left out. Started from r²SCAN it averaged 0.1 eV above 24 simple solids' measured gaps, and started from HSE06 0.3, scattering by 0.2. From r²SCAN, shallow filled d levels left gaps too narrow, by 1.4 eV in CuCl and 0.5 in ZnO, probably partly because our basis is incomplete. The DFT code calculates the quasiparticle levels. Our own scripts extrapolate them in plane waves and k-points, interpolate the corrections onto the crystal's denser bands, and for heavy atoms may estimate spin–orbit coupling from its effect in r²SCAN."}, "notes": ["G₀W₀ from r²SCAN, by the DFT code, on the structure that r²SCAN+rVV10 relaxed in the DFT code, with the screening's full dependence on frequency and without spin–orbit coupling or phonons."], "structure": {"cell": {"a": 5.367}, "sites": [["Cs", "1a", 0, 0, 0], ["Ca", "1b", 0.5, 0.5, 0.5], ["Cl", "3c", 0, 0.5, 0.5]], "relaxed_in": "r²SCAN+rVV10", "starting_structure": "the ideal cubic perovskite, at the Materials Project's calculated volume"}, "values": {"band_gap_by_G₀W₀_from_r²SCAN_in_eV": 8.54, "least_direct_gap_by_G₀W₀_from_r²SCAN_in_eV": 8.75, "excess_of_the_least_direct_gap_over_the_band_gap_by_G₀W₀_from_r²SCAN_in_eV": 0.21}, "notes_on_the_results": {"notes": ["Band gap by G₀W₀: 8.54 eV, indirect, from R to Γ. The least direct gap is 8.75 eV, at Γ.", "In r²SCAN without rVV10, G₀W₀'s two edge states lie 6.28 eV apart. With bare exact exchange in place of r²SCAN's exchange and correlation they would lie 13.9 eV apart, so screening takes back 5.3 eV. The quasiparticles' weights Z are 0.81 at the top and 0.87 at the bottom. G₀W₀ changes the order of the bands at the bottom's k-point: in r²SCAN another state there starts 0.14 eV lower, but G₀W₀ lifts it further.", "Convergence: 32 k-points, with the screening and the empty bands cut off at 100 eV, give an unconverged 8.19 eV. Extrapolating the mesh, from 16 and 32 points, changes that by 0.00 eV. Extrapolating the basis, by runs with harder PAW files and cutoffs of up to 400 eV on a coarser mesh, and by a remainder that is fitted to higher cutoffs in small cells, changes it by +0.35 eV. The numerical error is about ±0.06 eV, mostly from the basis.", "Spin–orbit coupling narrows r²SCAN's gap by 0.03 eV."], "on_the_method": {"caveats": ["The numerical error is about ±0.06 eV, mostly from the basis."], "uncertainty_of_the_calculation": {"band gap": "0.06 eV"}}}, "run_times": {"this_calculation": ["G₀W₀@r²SCAN quasiparticle energies with their ground state, 5 runs (5 atoms): from 12 s (2 k-points, 371 bands, 100 eV screening cutoff) to 28 s (2 k-points, 1,491 bands, 260 eV screening cutoff) on 4 vCPUs (AMD EPYC), summing to 1.7 min.", "G₀W₀@r²SCAN quasiparticle energies with their ground state (5 atoms, 2 k-points, 2,828 bands, 400 eV screening cutoff): 18 s on 16 vCPUs (AMD EPYC).", "r²SCAN+rVV10 single point with band energies (5 atoms, 54 k-points, bands at 3 k-points): 7 s on 4 vCPUs (AMD EPYC).", "r²SCAN single point, 2 runs (5 atoms): 4 s (256 k-points) and 7 s (54 k-points) on 4 vCPUs.", "r²SCAN single point with band energies, 2 runs (5 atoms, 54 k-points): 6 s (bands at 36 k-points) and 7 s (bands at 10 k-points) on 4 vCPUs (AMD EPYC).", "r²SCAN+SOC single point with band energies (5 atoms, 54 k-points, with a search for the band edges over many further k-points): 4 s on 16 vCPUs (AMD EPYC).", "Together these used 15 vCPU-minutes."]}}